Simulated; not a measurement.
{"formula": "Ca3Cu4Sn4", "space_group": "Immm", "property": "Mössbauer parameters", "of": {"nucleus": "119Sn"}, "method": {"name": "r²SCAN", "program": "dft", "known_error": "In our tests its isomer shifts missed 27 measured ones by 0.12 mm/s on average, and its splittings were typically a quarter off, and too large for tin(II)."}, "notes": ["The parameters are for atoms at rest. Velocities are for the γ ray of 23.87 keV. The splitting has the sign of eQVzz, for the excited level's tabulated quadrupole moment Q of −132 mb (Stone, IAEA, INDC(NDS)-0833, 2021). A site's number counts its element's sites in the structure's order.", "The isomer shift is against CaSnO₃ or SnO₂, from the density at the nucleus by a straight line that is fitted to the measured shifts of 27 sites. How well it ranks similar crystals hasn't been tested.", "Spin–orbit coupling is left out, which can move the gradients at and beside Sn. In our tests it moved some heavy elements' by next to nothing, and Bi's in Bi₂Se₃ by over half."], "values": {"sites": {"Sn1": {"isomer_shift_mm_per_s": 1.93, "quadrupole_splitting_mm_per_s": 0.53, "Vzz_1e21_V_per_m2": -6.11, "asymmetry": 0.48, "Vzz_axis": "along a"}, "Sn2": {"isomer_shift_mm_per_s": 1.81, "quadrupole_splitting_mm_per_s": 0.6, "Vzz_1e21_V_per_m2": -6.89, "asymmetry": 0.52, "Vzz_axis": "along a"}}, "mean_isomer_shift_mm_per_s": 1.87}, "structure": {"cell": {"a": 4.543, "b": 7.078, "c": 14.647}, "sites": [["Ca", "2a", 0, 0, 0], ["Ca", "4j", 0.5, 0, 0.3714], ["Cu", "8l", 0, 0.3204, 0.3289], ["Sn", "4h", 0, 0.1988, 0.5], ["Sn", "4i", 0, 0, 0.2221]], "relaxed_in": "r²SCAN", "starting_structure": "a calculated one from the Alexandria database"}, "ground_state": {"method": "r²SCAN", "program": "dft", "energy_above_hull_meV_per_atom": 39, "magnetic_order": "none"}, "notes_on_the_results": {"notes": ["By Löwdin's projections, Sn1's valence shell holds 1.43 s and 3.26 p electrons, of which the p orbital along the axis of Vzz holds 1.18 electrons, and the two across it 1.04 each on average; Sn2's valence shell holds 1.50 s and 3.39 p electrons, of which the p orbital along the axis of Vzz holds 1.19 electrons, and the two across it 1.10 each on average. These counts move charge from anions to cations, so they compare only between sites with like neighbours, and to about 0.03 electron. In our tests an imbalance of under 0.2 electron followed the gradient poorly. In a few test crystals an s electron was worth about +3.6 mm/s of shift, and a p electron −0.4."]}, "run_times": {"this_property": ["r²SCAN single point with electric field gradients, 2 runs (11 atoms): 10 s (432 k-points) and 19 s (960 k-points) on 16 vCPUs (AMD EPYC).", "r²SCAN single point (11 atoms, 432 k-points): 25 s on 16 vCPUs (Intel Xeon).", "Together these used 14 vCPU-minutes."]}}